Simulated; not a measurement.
{"formula": "UPb", "space_group": "I4_1/amd", "property": "surface energy and work function", "of": {"face": "(0 0 1)", "termination": "UPb, with UPb at 2.76 Å beneath it as cut"}, "method": {"name": "r²SCAN on a slab", "program": "dft", "known_error": "In our r²SCAN tests on four faces of Fe and Ni, work functions were 0.25 to 1.0 eV too low, and Fe's mean surface energy matched measurement; other magnets' are untested."}, "notes": ["The slab was started in the crystal's magnetic order, and no other was tried at the face.", "Its f electrons can settle in other orbitals than the crystal's, which isn't checked directly. In our tests that moved a metal's surface energy by about 0.1 J/m², and made an oxide's far too high.", "The surface stress is rough: in our test on one face of a metal, it went from 0.8 to 1.9 N/m with the mesh and the thickness.", "The moments are sizes, for each element's outermost atoms, however deep those lie. Each is within a sphere whose radius is about 0.4 of its atom's shortest bond, so a change in that bond at the face changes the value by that alone.", "The cut breaks 18.8 U–Pb (3.59 Å), 9.4 Pb–Pb (3.59 Å) and 9.4 U–U (3.59 Å) bonds per nm², for the two new faces together.", "The slab is bare and stoichiometric. A learned potential (PET-OMat) chose its cut and starting positions, from which r²SCAN relaxed it, with its middle held. A reconstruction may have been missed, and no other thickness was tried.", "The values leave out spin–orbit coupling.", "The remaining notes are on the crystal's structure and ground state.", "A real form can lie above another if it is made at high pressure or temperature. DFT can also misrank two forms, as r²SCAN puts rutile above anatase, and hcp Co above bcc.", "A partly filled 5f shell has several states in r²SCAN, and a calculation can end in one that is up to 0.1 eV per atom above the lowest, with another gap and another ranking of the magnetic orders. In our tests, r²SCAN's volumes for metals with moments on uranium ran from 4% too small to 7% too large.", "DFT can miss strong correlation in the 5f bands of uranium, so the real states at the Fermi level may be quite different.", "r²SCAN can give a metal moments that are too large, or that the real one lacks, and can choose the wrong order."], "caution": "Some of these results are doubtful; see the notes after them.", "values": {"surface_energy_J_per_m2": 0.67, "work_function_eV": 3.34, "tensile_surface_stress_averaged_over_directions_N_per_m": 0.7, "outer_atoms_move_out_from_slab_middle_A": {"U": -0.1, "Pb": -0.06}, "moment_within_spheres_of_topmost_atoms_μB": {"U": 2.93}, "their_moment_within_spheres_in_the_crystal_μB": {"U": 2.79}}, "structure": {"origin_choice": 2, "cell": {"a": 4.617, "c": 11.023}, "sites": [["U", "4a", 0, 0.75, 0.125], ["Pb", "4b", 0, 0.25, 0.375]], "relaxed_in": "r²SCAN", "starting_structure": "a measured one from the Crystallography Open Database", "slab": {"atoms": 16, "thickness_A": 11.0, "surface_cell": {"a": 4.62, "b": 9.23, "gamma": 90.0}}}, "ground_state": {"method": "r²SCAN", "program": "dft", "energy_above_hull_meV_per_atom": 87, "magnetic_order": "antiferromagnetic"}, "notes_on_the_results": {"notes": ["Those differ slightly, which adds to the error of any difference between the runs, and can by itself fail a check.", "The remaining notes are on the crystal's structure and ground state.", "Its volume ends 7% larger than in the measured structure from which it began, which is beyond the usual error.", "The crystal lies 87 meV per atom above another structure of this formula, one built by analogy in space group P4/mmm.", "The ground state's moments on uranium are the spins alone, without the orbital moments that spin–orbit coupling brings. The real moments on uranium, and their order, may be quite different, and in many such metals they vanish.", "Relaxing the crystal in its magnetic order failed or led to another order, so its structure is not its own minimum."]}, "run_times": {"this_property": ["The learned potential PET-OMat, first guess at the structure, which DFT may not use (8 atoms): 9 s on 4 vCPUs (AMD EPYC).", "The learned potential PET-OMat, screening and relaxations of candidate slabs, 3 runs (at most 96 atoms): from 60 s (1 face) to 2.4 min (12 faces) on 16 vCPUs (AMD EPYC), summing to 4.5 min.", "r²SCAN relaxation in a fixed cell, 3 runs (spin-polarised, cell with vacuum): from 4.2 min (16 atoms, 64 k-points, 10 steps) to 37 min (32 atoms, 24 k-points, 20 steps) on 16 vCPUs (AMD EPYC), summing to 52 min.", "r²SCAN single point, 7 runs (spin-polarised): from 46 s (8 atoms, 864 k-points) to 20 min (32 atoms, 54 k-points, cell with vacuum) on 16 vCPUs (AMD EPYC), summing to 41 min.", "r²SCAN relaxation in a fixed cell (16 atoms, 32 k-points, spin-polarised, cell with vacuum, 9 steps): 34 min on 16 vCPUs (AMD EPYC).", "r²SCAN single point (16 atoms, 72 k-points, spin-polarised, cell with vacuum): 13 min on 32 vCPUs (AMD EPYC).", "Together these used 42 vCPU-hours.", "These runs were for 4 cuts of its faces together."]}}